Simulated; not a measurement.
{"formula": "NbPd9Ga2", "space_group": "P4/mmm", "property": "orbital make-up of the electronic states", "method": {"name": "r²SCAN, with Löwdin's projections of the states", "program": "our DFT code", "known_error": "In our tests on 61 crystals, our DFT code and VASP agreed within 0.05 eV on a centre and 1 point on a share nine times in ten, but another choice of orbitals often changes a share by 10 to 60% of itself, and typically moves a centre by 0.1 eV, or by 0.3 for an early metal's d and 0.7 for a metal's p."}, "notes": ["Our DFT code projects the states on free atoms' orbitals, made orthogonal by Löwdin's method, and our own script averages over energy, so counts and shares are approximate.", "A shell's centre is the mean energy of the middle 80% of its filled states, over all its element's atoms, and its marks are the means around their 10% and 90% points. Its count includes its share of the bonds, so a formally empty shell has one too.", "Energies are from the Fermi level, and states are counted down to −12 eV, or −17 for Nb 4d, Ga 4s and Ga 4p. A shell may have gaps between its marks, so its centre is a mean and needn't be a level. Weight in a distant band can pull a mark far out, and the centre too.", "Densities of states are of both spins, and are converged to about 5%, except beside narrow peaks and in dips. Those at the Fermi level are averaged over about 0.1 eV, so beside a steep edge they take in its tail.", "The rest of the states lies in shells that aren't named, such as most elements' outer s, or in no orbital, as between the atoms. Most metals' empty p shells aren't projected on, so their neighbours' counts and shares take in part of that weight."], "structure": {"cell": {"a": 3.911, "c": 11.671}, "sites": [["Nb", "1a", 0, 0, 0], ["Pd", "1c", 0.5, 0.5, 0], ["Pd", "2e", 0, 0.5, 0.5], ["Pd", "2h", 0.5, 0.5, 0.3329], ["Pd", "4i", 0, 0.5, 0.1654], ["Ga", "2g", 0, 0, 0.3418]], "relaxed_in": "r²SCAN", "starting_structure": "a calculated one from the Alexandria database"}, "values": {"filled_shells": {"Nb 4d": {"electrons_per_atom": 3.9, "centre_eV": -3.31, "lower_mark_eV": -5.4, "upper_mark_eV": -0.7}, "Pd 4d": {"electrons_per_atom": 9.3, "centre_eV": -2.94, "lower_mark_eV": -5.0, "upper_mark_eV": -0.9}, "Ga 4s": {"electrons_per_atom": 1.2, "centre_eV": -6.33, "lower_mark_eV": -8.4, "upper_mark_eV": -0.8}, "Ga 4p": {"electrons_per_atom": 1.9, "centre_eV": -3.82, "lower_mark_eV": -5.8, "upper_mark_eV": -1.2}}, "states_at_the_fermi_level_per_eV_per_atom": 0.38, "mean_states_per_eV_per_atom_in_ranges_from_the_fermi_level": {"−1.5 to 0 eV": 1.03, "−0.3 to 0 eV": 0.62, "0 to 0.3 eV": 0.19, "0 to 1.5 eV": 0.48}, "shares_at_the_fermi_level_percent": {"Pd 4d": 68, "Nb 4d": 11, "Ga 4p": 5, "Ga 4s": 3, "the rest": 14}, "states_at_the_fermi_level_per_eV_per_atom_of_its_element": {"Nb 4d": 0.49, "Pd 4d": 0.34, "Ga 4s": 0.059, "Ga 4p": 0.11}}, "ground_state": {"method": "r²SCAN", "program": "our DFT code", "energy_above_hull_meV_per_atom": 8, "magnetic_order": "none"}, "notes_on_the_results": {"notes": ["Within 1.5 eV of the Fermi level the density of states, per eV and atom and averaged over about 0.1 eV, is highest (1.46) at the lower end of that range. Within 1.5 eV of the Fermi level it is lowest (0.11) at +0.30 eV."]}, "run_times": {"this_property": ["Our DFT code, r²SCAN single point with density of states (12 atoms, 243 k-points, 1,734-point k-mesh for the density of states): 30 s on 16 vCPUs (AMD EPYC)."]}}